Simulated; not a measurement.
{"formula": "SrCd3(CO3)4", "space_group": "R32", "property": "band gap", "method": {"name": "HSE06, without phonons or spin–orbit coupling, but for the values that name the coupling", "program": "dft", "known_error": "In our tests on crystals other than halides to which it gave 4 to 6 eV, HSE06 missed 14 measured band gaps by 0.4 eV on average, nearly always too narrow, and 28 edges of absorption by as much, either way."}, "notes": ["Coordinates of k are in the reciprocal axes of the conventional cell."], "values": {"band_gap_eV": 5.06, "gap_type": "indirect", "valence_top_at": "zone-boundary point k = (0, 1, 0.5)", "conduction_bottom_at": "Γ", "least_direct_gap_eV": 5.61, "least_direct_gap_at": "Γ", "band_gap_with_spin_orbit_eV": 5.06}, "structure": {"cell": {"a": 10.058, "c": 8.496}, "sites": [["Sr", "3a", 0, 0, 0], ["Cd", "9d", 0.5294, 0, 0], ["C", "3b", 0, 0, 0.5], ["C", "9e", 0.4665, 0, 0.5], ["O", "9e", 0.5948, 0, 0.5], ["O", "9e", 0.8721, 0, 0.5], ["O", "18f", 0.0072, 0.2049, 0.8235]], "relaxed_in": "r²SCAN", "starting_structure": "a calculated one from the Alexandria database"}, "ground_state": {"method": "r²SCAN", "program": "dft", "energy_above_hull_meV_per_atom": 28, "band_gap_eV": 3.77, "magnetic_order": "none"}, "notes_on_the_results": {"notes": ["Spin–orbit coupling doesn't change the gap in r²SCAN on this structure, and so is taken not to change HSE06's."]}, "run_times": {"this_property": ["HSE06 single point with band energies (20 atoms, 3×3×3 k-mesh, bands at 3 k-points): 33 s on 16 vCPUs (Intel Xeon).", "r²SCAN+SOC single point with band energies (20 atoms, 54 k-points, with a search for the band edges over many further k-points): 61 s on 16 vCPUs (Intel Xeon).", "Together these used 25 vCPU-minutes.", "Of these, the runs added for a study of the band edges with spin–orbit coupling (methods run: r²SCAN+SOC) used 16 vCPU-minutes.", "A calculation may also rest on runs that weren't added for it."]}}